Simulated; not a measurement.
{"series": "on amorphous SiO₂ with 4.1 OH per nm²: first a precursor of Zr binds at O–H and loses NMe₂ as HNMe₂; then the grafted group loses NMe₂ as HNMe₂ to another O–H; and in this step the grafted group loses NMe₂ as HNMe₂ to another O–H", "what_changes": "the rest of the precursor", "about": "These values are gathered from the members' own records, and the series may have further members that aren't given here. A pair of members is compared in the methods that have both. The methods disagree on it if two put it in opposite orders, each by more than any stated margin, and it's otherwise too close to tell if one is within that margin. Signs are counted likewise. A percentage is null where the mean size is within the margin. Agreement between methods doesn't show that they're right.", "quantities": [{"quantity": "the largest rise on the whole way from the reactants to the products, any desorption included, in eV", "methods_and_checks": [{"for": ["Zr(NMe₂)₄"], "about": "Plane-wave PAW DFT on slabs in the DFT code, with no zero-point terms. A learned potential proposed the structures, r²SCAN+rVV10 converged them, and any other method is a single point on those. This sort of step missed our check against measurements. Against 4 measured apparent activation energies, of silanes with silica's OH and of water with Al–CH₃, with zero-point terms added, r²SCAN+rVV10 was off by 0.27 eV on average (31% of their mean size), and too low in 2. On the same structures the error was 0.26 eV (30%) in HSE06-D3(BJ), 0.28 eV (33%) in rev-vdW-DF2, 0.48 eV (56%) in RPBE. Of 5 differences over 0.3 eV between those cases, r²SCAN+rVV10 had the right sign in 3, and was off by 0.45 eV (55%) on average. One reference was measured in supercritical CO₂, and one is our slope through two measured rates. No barrier of a metal precursor, or on a nitride, was checked. As a rough test of energies, one molecule's ligand exchanges in r²SCAN+rVV10 released this share of a whole cycle's measured heat, which includes the film's condensation: 72% for Al₂O₃. RPBE has no dispersion term, so can put a state that dispersion binds, as it does a large adsorbed molecule, far too high. The methods' agreement is therefore also counted without it. A value “on a cluster” is a hybrid's on the slab, corrected to the named method on a cluster that is cut from it, and so isn't independent of that hybrid's."}, {"for": ["ZrCp(NMe₂)₃"], "about": "Plane-wave PAW DFT on slabs in the DFT code, with no zero-point terms. A learned potential proposed the structures, r²SCAN+rVV10 converged them, and any other method is a single point on those. This sort of step missed our check against measurements. Against 4 measured apparent activation energies, of silanes with silica's OH and of water with Al–CH₃, with zero-point terms added, r²SCAN+rVV10 was off by 0.27 eV on average (31% of their mean size), and too low in 2. On the same structures the error was 0.26 eV (30%) in HSE06-D3(BJ), 0.28 eV (33%) in rev-vdW-DF2, 0.48 eV (56%) in RPBE. Of 5 differences over 0.3 eV between those cases, r²SCAN+rVV10 had the right sign in 3, and was off by 0.45 eV (55%) on average. One reference was measured in supercritical CO₂, and one is our slope through two measured rates. No barrier of a metal precursor, or on a nitride, was checked. As a rough test of energies, one molecule's ligand exchanges in r²SCAN+rVV10 released this share of a whole cycle's measured heat, which includes the film's condensation: 72% for Al₂O₃. RPBE has no dispersion term, so can put a state that dispersion binds, as it does a large adsorbed molecule, far too high. The methods' agreement is therefore also counted without it."}], "members": [{"member": "Zr(NMe₂)₄", "note": "No saddle was found. Its own record lists a doubt. Its step draws two distant sites together, and its energies may be far lower at a closer pair. Its first exchange was kept to paired silanols, and so may be at another site than that exchange's own record has. It lies at whichever site of one amorphous patch its own search chose, so a difference from another member can be that of their sites.", "r²SCAN+rVV10": 1.05, "CCSD(T) on a cluster": 1.12, "HSE06-D3(BJ)": 0.99, "rev-vdW-DF2": 0.96, "RPBE": 0.28, "ωB97M-V": 1.06}, {"member": "ZrCp(NMe₂)₃", "note": "Its own record lists a doubt. Its step draws two distant sites together, and its energies may be far lower at a closer pair. Its first exchange was kept to paired silanols, and so may be at another site than that exchange's own record has. It lies at whichever site of one amorphous patch its own search chose, so a difference from another member can be that of their sites.", "r²SCAN+rVV10": 0.63, "HSE06-D3(BJ)": 0.55, "rev-vdW-DF2": 0.56, "RPBE": 0.19, "ωB97M-V": 0.61}], "agreement": {"margin": 0.03, "all methods but CCSD(T) on a cluster and RPBE": {"on_each_member's_sign": {"agree": 2, "disagree": 0}, "on_each_pair's_order": {"agree": 1, "disagree": 0}}, "all methods": {"on_each_member's_sign": {"agree": 2, "disagree": 0}, "on_each_pair's_order": {"agree": 1, "disagree": 0}}, "HSE06-D3(BJ) against r²SCAN+rVV10": {"on_each_member's_sign": {"agree": 2, "disagree": 0}, "on_each_pair's_order": {"agree": 1, "disagree": 0}, "mean_difference": -0.07, "mean_absolute_difference_as_percent_of_the_mean_size": 8.3, "mean_absolute_difference_in_changes_between_members_as_percent_of_their_mean_size": 4.8}, "rev-vdW-DF2 against r²SCAN+rVV10": {"on_each_member's_sign": {"agree": 2, "disagree": 0}, "on_each_pair's_order": {"agree": 1, "disagree": 0}, "mean_difference": -0.08, "mean_absolute_difference_as_percent_of_the_mean_size": 9.5, "mean_absolute_difference_in_changes_between_members_as_percent_of_their_mean_size": 4.8}, "ωB97M-V against r²SCAN+rVV10": {"on_each_member's_sign": {"agree": 2, "disagree": 0}, "on_each_pair's_order": {"agree": 1, "disagree": 0}, "mean_difference": -0.005, "mean_absolute_difference_as_percent_of_the_mean_size": 1.8, "mean_absolute_difference_in_changes_between_members_as_percent_of_their_mean_size": 7.1}, "RPBE against r²SCAN+rVV10": {"on_each_member's_sign": {"agree": 2, "disagree": 0}, "on_each_pair's_order": {"agree": 1, "disagree": 0}, "mean_difference": -0.605, "mean_absolute_difference_as_percent_of_the_mean_size": 72.0, "mean_absolute_difference_in_changes_between_members_as_percent_of_their_mean_size": 78.6}}}, {"quantity": "the reaction energy, in eV", "methods_and_checks": [{"for": ["Zr(NMe₂)₄"], "about": "Plane-wave PAW DFT on slabs in the DFT code, with no zero-point terms. A learned potential proposed the structures, r²SCAN+rVV10 converged them, and any other method is a single point on those. This sort of step missed our check against measurements. Against 4 measured apparent activation energies, of silanes with silica's OH and of water with Al–CH₃, with zero-point terms added, r²SCAN+rVV10 was off by 0.27 eV on average (31% of their mean size), and too low in 2. On the same structures the error was 0.26 eV (30%) in HSE06-D3(BJ), 0.28 eV (33%) in rev-vdW-DF2, 0.48 eV (56%) in RPBE. Of 5 differences over 0.3 eV between those cases, r²SCAN+rVV10 had the right sign in 3, and was off by 0.45 eV (55%) on average. One reference was measured in supercritical CO₂, and one is our slope through two measured rates. No barrier of a metal precursor, or on a nitride, was checked. As a rough test of energies, one molecule's ligand exchanges in r²SCAN+rVV10 released this share of a whole cycle's measured heat, which includes the film's condensation: 72% for Al₂O₃. RPBE has no dispersion term, so can put a state that dispersion binds, as it does a large adsorbed molecule, far too high. The methods' agreement is therefore also counted without it. A value “on a cluster” is a hybrid's on the slab, corrected to the named method on a cluster that is cut from it, and so isn't independent of that hybrid's."}, {"for": ["ZrCp(NMe₂)₃"], "about": "Plane-wave PAW DFT on slabs in the DFT code, with no zero-point terms. A learned potential proposed the structures, r²SCAN+rVV10 converged them, and any other method is a single point on those. This sort of step missed our check against measurements. Against 4 measured apparent activation energies, of silanes with silica's OH and of water with Al–CH₃, with zero-point terms added, r²SCAN+rVV10 was off by 0.27 eV on average (31% of their mean size), and too low in 2. On the same structures the error was 0.26 eV (30%) in HSE06-D3(BJ), 0.28 eV (33%) in rev-vdW-DF2, 0.48 eV (56%) in RPBE. Of 5 differences over 0.3 eV between those cases, r²SCAN+rVV10 had the right sign in 3, and was off by 0.45 eV (55%) on average. One reference was measured in supercritical CO₂, and one is our slope through two measured rates. No barrier of a metal precursor, or on a nitride, was checked. As a rough test of energies, one molecule's ligand exchanges in r²SCAN+rVV10 released this share of a whole cycle's measured heat, which includes the film's condensation: 72% for Al₂O₃. RPBE has no dispersion term, so can put a state that dispersion binds, as it does a large adsorbed molecule, far too high. The methods' agreement is therefore also counted without it."}], "members": [{"member": "Zr(NMe₂)₄", "note": "Its own record lists a doubt. Its step draws two distant sites together, and its energies may be far lower at a closer pair. Its first exchange was kept to paired silanols, and so may be at another site than that exchange's own record has. It lies at whichever site of one amorphous patch its own search chose, so a difference from another member can be that of their sites.", "r²SCAN+rVV10": 0.04, "HSE06-D3(BJ)": 0.2, "rev-vdW-DF2": 0.1, "RPBE": -0.36, "ωB97M-V": -0.01}, {"member": "ZrCp(NMe₂)₃", "note": "Its own record lists a doubt. Its step draws two distant sites together, and its energies may be far lower at a closer pair. Its first exchange was kept to paired silanols, and so may be at another site than that exchange's own record has. It lies at whichever site of one amorphous patch its own search chose, so a difference from another member can be that of their sites.", "r²SCAN+rVV10": 0.24, "HSE06-D3(BJ)": 0.33, "rev-vdW-DF2": 0.29, "RPBE": -0.17, "ωB97M-V": 0.16}], "agreement": {"margin": 0.03, "all methods but RPBE": {"on_each_member's_sign": {"agree": 1, "disagree": 0, "too_close_to_tell": 1}, "on_each_pair's_order": {"agree": 1, "disagree": 0}}, "all methods": {"on_each_member's_sign": {"agree": 0, "disagree": 2}, "on_each_pair's_order": {"agree": 1, "disagree": 0}}, "HSE06-D3(BJ) against r²SCAN+rVV10": {"on_each_member's_sign": {"agree": 2, "disagree": 0}, "on_each_pair's_order": {"agree": 1, "disagree": 0}, "mean_difference": 0.125, "mean_absolute_difference_as_percent_of_the_mean_size": 89.3, "mean_absolute_difference_in_changes_between_members_as_percent_of_their_mean_size": 35.0}, "rev-vdW-DF2 against r²SCAN+rVV10": {"on_each_member's_sign": {"agree": 2, "disagree": 0}, "on_each_pair's_order": {"agree": 1, "disagree": 0}, "mean_difference": 0.055, "mean_absolute_difference_as_percent_of_the_mean_size": 39.3, "mean_absolute_difference_in_changes_between_members_as_percent_of_their_mean_size": 5.0}, "ωB97M-V against r²SCAN+rVV10": {"on_each_member's_sign": {"agree": 1, "disagree": 0, "too_close_to_tell": 1}, "on_each_pair's_order": {"agree": 1, "disagree": 0}, "mean_difference": -0.065, "mean_absolute_difference_as_percent_of_the_mean_size": 46.4, "mean_absolute_difference_in_changes_between_members_as_percent_of_their_mean_size": 15.0}, "RPBE against r²SCAN+rVV10": {"on_each_member's_sign": {"agree": 0, "disagree": 2}, "on_each_pair's_order": {"agree": 1, "disagree": 0}, "mean_difference": -0.405, "mean_absolute_difference_as_percent_of_the_mean_size": 289.3, "mean_absolute_difference_in_changes_between_members_as_percent_of_their_mean_size": 5.0}}}]}